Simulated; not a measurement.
{"formula": "ZnCrPuO6", "space_group": "P-31c", "property": "effective masses", "method": {"name": "r²SCAN without spin–orbit coupling or phonons, as the bare bands' conductivity masses, averaged over each edge's carriers at 300 K", "program": "The DFT code and BoltzTraP2 26.3.1"}, "notes": ["A carrier's mass is the harmonic mean over directions.", "The distance to the next band is the least at one k-point, among the states within 0.1 eV of the edge.", "A density-of-states mass is that of one band with both spins which would hold as many carriers.", "The moments are held in their order, which a real crystal may have lost at 300 K. Another order, even of nearly the same energy, can halve or double a heavy mass.", "In reality an actinide's 5f bands are much changed by spin–orbit coupling and by correlation, which are left out, so the figures for any edge that is made of them are only a rough guide.", "Coordinates of k are in the reciprocal axes of the conventional cell.", "The remaining notes are on the crystal's structure and ground state.", "A partly filled 5f shell has several states in r²SCAN, and a calculation can end in one that is up to 0.1 eV per atom above the lowest, with another gap and another ranking of the magnetic orders.", "r²SCAN puts the filled 5f levels of plutonium too high and the empty ones too low, so the real gap may be much wider than r²SCAN's, as it was by 1.5 to 2 eV in our tests of three dioxides.", "r²SCAN can choose the wrong magnetic order, or give one to a crystal that really has none."], "caution": "Some of these results are doubtful; see the notes after them.", "structure": {"cell": {"a": 5.138, "c": 8.925}, "sites": [["Zn", "2b", 0, 0, 0], ["Cr", "2c", "1/3", "2/3", 0.25], ["Pu", "2d", "2/3", "1/3", 0.25], ["O", "12i", 0.0118, 0.3506, 0.1323]], "relaxed_in": "r²SCAN", "starting_structure": "a calculated one from the Alexandria database"}, "values": {"electron_mass_mₑ": 11, "electron_masses_by_direction_mₑ": {"in the ab plane": 9.7, "along c": 17}, "electron_density_of_states_mass_mₑ": 14, "effective_density_of_conduction_states_at_300_K_per_cm3": 1.3e+21, "conduction_bottom_at": "near k = (0.3, 0, 0)", "distance_to_the_next_conduction_band_of_its_spin_eV": 0.0, "distance_to_the_conduction_bottom_of_the_other_spin_eV": 0.38, "hole_mass_mₑ": 3.7, "hole_masses_by_direction_mₑ": {"in the ab plane": 2.7, "along c": 13}, "hole_density_of_states_mass_mₑ": 6.1, "effective_density_of_valence_states_at_300_K_per_cm3": 3.8e+20, "valence_top_at": "near k = (0.67, −0.33, 0.24)", "distance_to_the_next_valence_band_of_its_spin_eV": 0.0, "distance_to_the_valence_top_of_the_other_spin_eV": 1.12}, "ground_state": {"method": "r²SCAN", "program": "dft", "energy_above_hull_meV_per_atom": 224, "magnetic_order": "ferromagnetic"}, "notes_on_the_results": {"notes": ["Two bands of one spin meet at the valence top, to within 5 meV.", "HSE06 puts the conduction bottom at Γ, so the electrons' masses may differ from these.", "The gap of these bands, 0.49 eV, is well under HSE06's, 1.72, so their edges may be other states than the real ones, or have other shapes.", "The real crystal may be a metal, without these band edges.", "The remaining notes are on the crystal's structure and ground state.", "The ground state's moments on plutonium are the spins alone, without the orbital moments that spin–orbit coupling brings. The real moments on plutonium, and their order, may be quite different, or they may vanish."], "on_the_method": {"known_error": "We have no test on magnets or on bands as narrow as its electrons' and holes', whose masses depend strongly on the functional, and whose real carriers often hop as small polarons."}}, "run_times": {"this_property": ["r²SCAN single point with band energies, 6 runs (18 atoms, 384 k-points, spin-polarised): from 42 s (bands at 86 k-points) to 1.8 min (bands at 320 k-points) on 16 vCPUs (Intel Xeon), summing to 7.2 min.", "BoltzTraP2, band interpolation and Boltzmann transport (18 atoms, 13 bands, 344 irreducible k-points): 9 s on 4 vCPUs (AMD EPYC).", "Together these used 1.9 vCPU-hours."]}}